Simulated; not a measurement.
{"material": "amorphous Nb₂O₅ on InSb", "family": "amorphous insulators on silicon, germanium and other cubic channels", "design": {"channel": "InSb", "host": "Nb", "guest": null, "share": 0.5, "nitrogen": 0}, "what": "one periodic stack of amorphous Nb₂O₅ and InSb(001), with two interfaces", "formula": "In48Nb50O137Sb40", "method": "A stack is periodic, with two abrupt interfaces on InSb(001), and has no native oxide, interlayer, hydrogen or fixed charge. Both of the channel's faces end in In. The insulator has just enough extra anions to take the electrons of the faces' cut bonds. The insulator was melted and quenched between the faces by the learned potential PET-MAD, with every mass set to 25 u, under restraints that keep the channel whole, its back bonds free of anions, the anions apart and the film unpolarised. Then r²SCAN relaxed it for up to about eight steps at one k-point, with the channel's inner planes held, and lined up the two sides by the potentials at their atoms. The insulator's edges are medians over 6 cells of the glass alone, which PET-MAD quenched and r²SCAN relaxed. They are from PBE0 with 1/ε∞ of exact exchange, in one snapshot of PET-MAD's zero-point and 300 K vibrations. The channel's edges are HSE06's at r²SCAN's lattice, with the valence edge raised as spin–orbit coupling raises r²SCAN's. The code is our DFT code, but for the channel's lattice and spin–orbit shift and the glass's ε∞, which are VASP's.", "check_against_measurements": {"summary": "This method failed its check, against internal photoemission from one group on 12 channels and photoemission from seven groups on silicon. Between channels, a change in the insulator's conduction edge over the channel's valence edge was 0.68 eV off (root mean square), where 0.5 was allowed and predicting no change gives 0.70. A change of insulator was 0.69 eV off for electrons, against 0.64, and 0.87 for holes, against 0.92. Without silica, both were about twice as far off as predicting no change. Against internal photoemission, the conduction edges of insulators other than silica lay 0.5 eV too low on silicon, on average, and 0.5 eV too high on germanium. Barriers for holes were 0.7 eV too high on average, and Al₂O₃'s and HfO₂'s on silicon 0.9 to 2.3 eV too high. Nine of the alloy channels weren't compared, SiGe among them. The channel's gap, which the barrier for electrons subtracts, is unchecked, as are the density, the permittivity and the bonds.", "properties": {}}, "caveats": ["The potential feels no long-range field, and it sets where the ions near the interface end up, and so the interface's dipole. Melting eight pairs again in r²SCAN moved their mean barriers by up to 0.7 eV, and the standard errors leave that out.", "A stack has a gap if r²SCAN gives it over 0.3 eV at its one k-point. The others are averaged in, and the mean is unsound if they are the majority.", "By our own rule, a cell is partly crystallised if its cations' strongest Bragg peak is over half a perfect crystal's. Glassy ones have 0.15 to 0.4 of it, and some lie between.", "The hybrid's gaps of these glasses can miss those of real films by about 2 eV either way. Silica's is 9.9 eV against a measured 8.9 (Afanas'ev and Stesmans, 2000)."], "caution": "Some of these results are doubtful; see the notes after them.", "this_stack": {"electron_barrier_ev": 1.267, "hole_barrier_ev": 3.984, "r2scan_gap_at_one_k_point_ev": 0.866}, "mean_of_all_stacks": {"electron_barrier_ev": 1.761, "hole_barrier_ev": 3.491, "percent_with_a_gap": 100.0}, "partly_crystallised": false, "strongest_bragg_peak_of_the_cations": 0.16, "mean_atom_of_the_channel_faces": {"bonds_to_insulator_anions": 2.688, "bonds_to_insulator_cations": 0.125, "bonds_along_the_face": 0.0, "share_with_under_four_bonds": 0.0}, "largest_force_left_ev_angstrom": 0.41, "quench_ps": 14.1, "structure_from_learned_potential": {"lattice_angstrom": [[13.113, 0.0, 0.0], [0.0, 13.113, 0.0], [0.0, 0.0, 40.61]], "sites_fractional": [["In", 0.979, 0.9705, 0.4085], ["In", 0.2523, 0.2517, 0.4055], ["In", 0.0138, 0.5351, 0.3996], ["In", 0.2257, 0.7129, 0.3964], ["In", 0.5106, 0.0217, 0.4087], ["In", 0.7331, 0.2343, 0.399], ["In", 0.5037, 0.5125, 0.3992], ["In", 0.7762, 0.7818, 0.4013], ["Sb", 0.1204, 0.3754, 0.3659], ["Sb", 0.3802, 0.1302, 0.3629], ["Sb", 0.1265, 0.8788, 0.3649], ["Sb", 0.3785, 0.625, 0.3578], ["Sb", 0.6382, 0.3879, 0.3612], ["Sb", 0.88, 0.1172, 0.3656], ["Sb", 0.6257, 0.8876, 0.3658], ["Sb", 0.8748, 0.6384, 0.3604], ["In", 1.0, 0.2496, 0.3243], ["In", 0.2529, 0.0031, 0.3241], ["In", 0.0068, 0.7579, 0.3223], ["In", 0.2467, 0.4936, 0.3229], ["In", 0.5068, 0.2567, 0.3238], ["In", 0.7513, 0.0015, 0.3231], ["In", 0.5075, 0.759, 0.3233], ["In", 0.7586, 0.5086, 0.321], ["Sb", 0.125, 0.125, 0.2825], ["Sb", 0.375, 0.375, 0.2825], ["Sb", 0.125, 0.625, 0.2825], ["Sb", 0.375, 0.875, 0.2825], ["Sb", 0.625, 0.125, 0.2825], ["Sb", 0.875, 0.375, 0.2825], ["Sb", 0.625, 0.625, 0.2825], ["Sb", 0.875, 0.875, 0.2825], ["In", 0.0, 0.0, 0.2422], ["In", 0.25, 0.25, 0.2422], ["In", 0.0, 0.5, 0.2422], ["In", 0.25, 0.75, 0.2422], ["In", 0.5, 0.0, 0.2422], ["In", 0.75, 0.25, 0.2422], ["In", 0.5, 0.5, 0.2422], ["In", 0.75, 0.75, 0.2422], ["Sb", 0.125, 0.375, 0.2018], ["Sb", 0.375, 0.125, 0.2018], ["Sb", 0.125, 0.875, 0.2018], ["Sb", 0.375, 0.625, 0.2018], ["Sb", 0.625, 0.375, 0.2018], ["Sb", 0.875, 0.125, 0.2018], ["Sb", 0.625, 0.875, 0.2018], ["Sb", 0.875, 0.625, 0.2018], ["In", 0.0, 0.25, 0.1615], ["In", 0.25, 0.0, 0.1615], ["In", 0.0, 0.75, 0.1615], ["In", 0.25, 0.5, 0.1615], ["In", 0.5, 0.25, 0.1615], ["In", 0.75, 0.0, 0.1615], ["In", 0.5, 0.75, 0.1615], ["In", 0.75, 0.5, 0.1615], ["Sb", 0.125, 0.125, 0.1211], ["Sb", 0.375, 0.375, 0.1211], ["Sb", 0.125, 0.625, 0.1211], ["Sb", 0.375, 0.875, 0.1211], ["Sb", 0.625, 0.125, 0.1211], ["Sb", 0.875, 0.375, 0.1211], ["Sb", 0.625, 0.625, 0.1211], ["Sb", 0.875, 0.875, 0.1211], ["In", 0.9929, 0.0082, 0.0807], ["In", 0.2414, 0.2606, 0.0802], ["In", 0.0017, 0.4978, 0.0811], ["In", 0.257, 0.7448, 0.0813], ["In", 0.499, 0.9976, 0.0796], ["In", 0.7517, 0.2489, 0.0802], ["In", 0.4912, 0.5067, 0.0779], ["In", 0.7422, 0.7561, 0.0828], ["Sb", 0.1175, 0.3781, 0.0371], ["Sb", 0.372, 0.131, 0.0418], ["Sb", 0.1155, 0.8678, 0.0461], ["Sb", 0.3898, 0.6533, 0.0375], ["Sb", 0.6016, 0.3503, 0.044], ["Sb", 0.8886, 0.1411, 0.0376], ["Sb", 0.615, 0.8611, 0.0396], ["Sb", 0.8566, 0.6152, 0.0482], ["In", 0.9774, 0.285, 0.9873], ["In", 0.2418, 0.9915, 0.0099], ["In", 0.9913, 0.7344, 0.011], ["In", 0.2468, 0.5256, 0.0059], ["In", 0.5086, 0.1905, 0.9912], ["In", 0.7625, 0.992, 0.0108], ["In", 0.5661, 0.7315, 0.9805], ["In", 0.747, 0.4654, 0.0086], ["O", 0.8259, 0.3392, 0.9831], ["Nb", 0.9886, 0.5534, 0.9577], ["Nb", 0.8319, 0.8076, 0.9576], ["O", 0.2604, 0.319, 0.5295], ["O", 0.0951, 0.3926, 0.836], ["O", 0.2497, 0.0201, 0.9579], ["O", 0.6037, 0.7782, 0.6432], ["Nb", 0.5366, 0.389, 0.5104], ["O", 0.6191, 0.6198, 0.6976], ["Nb", 0.0409, 0.9384, 0.7725], ["O", 0.34, 0.9829, 0.4838], ["O", 0.7394, 0.0318, 0.8265], ["O", 0.4651, 0.0639, 0.9549], ["O", 0.153, 0.4785, 0.7778], ["O", 0.9678, 0.749, 0.8656], ["Nb", 0.2983, 0.5074, 0.9148], ["O", 0.3552, 0.9607, 0.7144], ["O", 0.6494, 0.3943, 0.9656], ["O", 0.2273, 0.3111, 0.4546], ["O", 0.2593, 0.5509, 0.9556], ["O", 0.6377, 0.0983, 0.9833], ["O", 0.6994, 0.925, 0.7748], ["O", 0.5109, 0.3918, 0.7889], ["O", 0.6978, 0.8696, 0.8674], ["O", 0.4151, 0.8771, 0.6402], ["O", 0.1807, 0.2375, 0.8897], ["O", 0.8362, 0.5442, 0.7096], ["O", 0.2091, 0.1343, 0.491], ["Nb", 0.6337, 0.4331, 0.8103], ["O", 0.3934, 0.7839, 0.5033], ["O", 0.251, 0.8088, 0.6903], ["O", 0.7157, 0.4533, 0.7731], ["Nb", 0.9176, 0.2218, 0.8932], ["O", 0.8816, 0.2347, 0.9369], ["O", 0.1002, 0.8625, 0.7376], ["Nb", 0.511, 0.7993, 0.5276], ["O", 0.1744, 0.8123, 0.8611], ["Nb", 0.3028, 0.4352, 0.5528], ["Nb", 0.2953, 0.2516, 0.4882], ["O", 0.1475, 0.7038, 0.5545], ["O", 0.1739, 0.6828, 0.756], ["O", 0.8084, 0.1517, 0.8711], ["O", 0.4261, 0.862, 0.772], ["O", 0.0236, 0.1227, 0.8985], ["O", 0.5429, 0.0593, 0.4599], ["O", 0.1011, 0.8559, 0.807], ["O", 0.4286, 0.7077, 0.6705], ["O", 0.361, 0.8863, 0.991], ["O", 0.2769, 0.9894, 0.7922], ["O", 0.7145, 0.706, 0.4417], ["O", 0.9428, 0.7119, 0.958], ["O", 0.8792, 0.8664, 0.9973], ["Nb", 0.5774, 0.8728, 0.7553], ["O", 0.3186, 0.4279, 0.8127], ["O", 0.7599, 0.4842, 0.9224], ["Nb", 0.4228, 0.3061, 0.9091], ["O", 0.3643, 0.8655, 0.913], ["O", 0.0099, 0.3404, 0.893], ["Nb", 0.216, 0.9275, 0.8345], ["Nb", 0.1446, 0.5866, 0.5364], ["Nb", 0.8215, 0.5362, 0.7541], ["O", 0.1341, 0.6105, 0.4159], ["O", 0.4963, 0.7475, 0.8607], ["O", 0.5786, 0.5167, 0.5051], ["O", 0.1025, 0.0607, 0.7552], ["O", 0.3942, 0.5343, 0.7498], ["O", 0.5587, 0.5753, 0.4422], ["O", 0.787, 0.6692, 0.8793], ["Nb", 0.8798, 0.0572, 0.8344], ["O", 0.4213, 0.3463, 0.4824], ["O", 0.3427, 0.4542, 0.5982], ["O", 0.8674, 0.8807, 0.4236], ["O", 0.9125, 0.4922, 0.8508], ["O", 0.0804, 0.6046, 0.9898], ["O", 0.5512, 0.3312, 0.8842], ["O", 0.045, 0.4166, 0.956], ["O", 0.7192, 0.7312, 0.9644], ["O", 0.3225, 0.712, 0.4386], ["O", 0.8209, 0.8029, 0.8192], ["Nb", 0.1956, 0.1327, 0.7827], ["O", 0.5266, 0.8395, 0.7089], ["O", 0.0455, 0.0149, 0.4543], ["Nb", 0.1822, 0.0319, 0.4577], ["O", 0.7427, 0.9461, 0.9587], ["O", 0.7404, 0.4833, 0.4603], ["O", 0.9632, 0.549, 0.9084], ["O", 0.2028, 0.1006, 0.42], ["O", 0.1619, 0.2704, 0.7695], ["O", 0.3422, 0.8578, 0.8327], ["O", 0.4427, 0.8882, 0.4321], ["Nb", 0.4199, 0.7399, 0.8997], ["Nb", 0.1437, 0.3187, 0.9279], ["O", 0.0171, 0.671, 0.8008], ["O", 0.4487, 0.4015, 0.5466], ["O", 0.5685, 0.5725, 0.9868], ["O", 0.6947, 0.7976, 0.7326], ["O", 0.3409, 0.6778, 0.6155], ["O", 0.322, 0.1365, 0.7588], ["O", 0.5007, 0.7758, 0.5737], ["Nb", 0.6603, 0.6179, 0.4707], ["Nb", 0.1225, 0.1376, 0.8626], ["O", 0.4431, 0.4857, 0.9319], ["O", 0.2057, 0.2152, 0.8255], ["O", 0.286, 0.5454, 0.5238], ["O", 0.1634, 0.4787, 0.5664], ["O", 0.4291, 0.3684, 0.4116], ["Nb", 0.7584, 0.3409, 0.9397], ["O", 0.9161, 0.8611, 0.758], ["O", 0.4978, 0.6996, 0.9329], ["O", 0.422, 0.1658, 0.5131], ["O", 0.5188, 0.6013, 0.6189], ["O", 0.3229, 0.6355, 0.8929], ["O", 0.6049, 0.0052, 0.9029], ["O", 0.3909, 0.1852, 0.897], ["Nb", 0.0705, 0.5913, 0.7672], ["O", 0.5263, 0.0145, 0.7528], ["O", 0.7012, 0.4986, 0.8498], ["Nb", 0.3706, 0.9539, 0.9522], ["O", 0.5305, 0.9358, 0.8294], ["O", 0.8545, 0.8493, 0.9131], ["O", 0.1148, 0.5955, 0.8545], ["O", 0.5773, 0.7676, 0.7888], ["O", 0.7996, 0.667, 0.7683], ["Nb", 0.4547, 0.7805, 0.8157], ["O", 0.4004, 0.4366, 0.0001], ["O", 0.678, 0.3112, 0.8296], ["Nb", 0.4223, 0.5118, 0.7943], ["Nb", 0.8236, 0.8077, 0.8701], ["Nb", 0.39, 0.5531, 0.6279], ["O", 0.6784, 0.2333, 0.923], ["O", 0.5978, 0.1402, 0.8577], ["O", 0.2431, 0.4032, 0.7152], ["Nb", 0.6561, 0.741, 0.6889], ["Nb", 0.5045, 0.4523, 0.9717], ["O", 0.5776, 0.1948, 0.412], ["O", 0.0225, 0.5714, 0.5104], ["O", 0.3806, 0.1858, 0.4485], ["Nb", 0.3078, 0.5144, 0.7101], ["O", 0.0323, 0.7529, 0.6804], ["Nb", 0.3838, 0.0021, 0.7559], ["O", 0.8715, 0.3953, 0.5003], ["O", 0.0976, 0.2266, 0.958], ["O", 0.2119, 0.0221, 0.87], ["Nb", 0.9006, 0.5332, 0.4876], ["Nb", 0.4823, 0.7522, 0.6217], ["O", 0.3488, 0.4063, 0.8833], ["Nb", 0.4606, 0.0442, 0.4955], ["Nb", 0.7953, 0.8154, 0.7754], ["Nb", 0.4895, 0.2753, 0.4388], ["O", 0.9441, 0.4949, 0.7696], ["O", 0.8723, 0.5283, 0.9782], ["O", 0.9295, 0.0215, 0.7925], ["O", 0.9842, 0.1712, 0.8423], ["O", 0.381, 0.4924, 0.6696], ["O", 0.2179, 0.8897, 0.4473], ["O", 0.7842, 0.2603, 0.4476], ["O", 0.5968, 0.3443, 0.4617], ["O", 0.5445, 0.5512, 0.8169], ["O", 0.909, 0.946, 0.8578], ["Nb", 0.3906, 0.8373, 0.6838], ["O", 0.5302, 0.9403, 0.523], ["O", 0.2777, 0.347, 0.9384], ["Nb", 0.347, 0.8319, 0.4585], ["O", 0.6651, 0.3211, 0.518], ["O", 0.6029, 0.724, 0.5039], ["O", 0.5381, 0.882, 0.9578], ["O", 0.2126, 0.6138, 0.6981], ["Nb", 0.1375, 0.7415, 0.7112], ["O", 0.1582, 0.4654, 0.9033], ["O", 0.1199, 0.0447, 0.8179], ["Nb", 0.0388, 0.4791, 0.8726], ["Nb", 0.1901, 0.3628, 0.8048], ["Nb", 0.8002, 0.5248, 0.8803], ["O", 0.4808, 0.2974, 0.9543], ["Nb", 0.0759, 0.7265, 0.8412], ["Nb", 0.6267, 0.9944, 0.8541], ["Nb", 0.9201, 0.6495, 0.6833], ["Nb", 0.7471, 0.3527, 0.4787], ["O", 0.9441, 0.5789, 0.6492], ["O", 0.7981, 0.6226, 0.498], ["O", 0.94, 0.5325, 0.4452], ["O", 0.0167, 0.6282, 0.7248], ["O", 0.7987, 0.3386, 0.8876], ["O", 0.3876, 0.6593, 0.8058], ["Nb", 0.6651, 0.2529, 0.8741], ["O", 0.7964, 0.7279, 0.6764], ["Nb", 0.6112, 0.9986, 0.9483]]}, "structure_after_r2scan": {"lattice_angstrom": [[13.113, 0.0, 0.0], [0.0, 13.113, 0.0], [0.0, 0.0, 40.61]], "sites_fractional": [["In", 0.9723, 0.9707, 0.4088], ["In", 0.247, 0.2597, 0.4066], ["In", 0.004, 0.5355, 0.4029], ["In", 0.2155, 0.7092, 0.3966], ["In", 0.5026, 0.0192, 0.4101], ["In", 0.7233, 0.2373, 0.4024], ["In", 0.4925, 0.5064, 0.4001], ["In", 0.7725, 0.7842, 0.4008], ["Sb", 0.1123, 0.3773, 0.3674], ["Sb", 0.3758, 0.1331, 0.3656], ["Sb", 0.1229, 0.8799, 0.3659], ["Sb", 0.3715, 0.624, 0.3588], ["Sb", 0.6318, 0.3877, 0.3626], ["Sb", 0.8714, 0.1207, 0.3679], ["Sb", 0.6199, 0.8895, 0.3664], ["Sb", 0.8706, 0.6372, 0.3611], ["In", 0.9967, 0.2473, 0.3249], ["In", 0.2523, 0.0029, 0.3248], ["In", 0.0054, 0.7568, 0.3228], ["In", 0.2426, 0.4906, 0.323], ["In", 0.5035, 0.2535, 0.3241], ["In", 0.7497, 0.0013, 0.3236], ["In", 0.5045, 0.7566, 0.3236], ["In", 0.7556, 0.506, 0.3214], ["Sb", 0.125, 0.125, 0.2825], ["Sb", 0.375, 0.375, 0.2825], ["Sb", 0.125, 0.625, 0.2825], ["Sb", 0.375, 0.875, 0.2825], ["Sb", 0.625, 0.125, 0.2825], ["Sb", 0.875, 0.375, 0.2825], ["Sb", 0.625, 0.625, 0.2825], ["Sb", 0.875, 0.875, 0.2825], ["In", 0.0, 0.0, 0.2422], ["In", 0.25, 0.25, 0.2422], ["In", 0.0, 0.5, 0.2422], ["In", 0.25, 0.75, 0.2422], ["In", 0.5, 0.0, 0.2422], ["In", 0.75, 0.25, 0.2422], ["In", 0.5, 0.5, 0.2422], ["In", 0.75, 0.75, 0.2422], ["Sb", 0.125, 0.375, 0.2018], ["Sb", 0.375, 0.125, 0.2018], ["Sb", 0.125, 0.875, 0.2018], ["Sb", 0.375, 0.625, 0.2018], ["Sb", 0.625, 0.375, 0.2018], ["Sb", 0.875, 0.125, 0.2018], ["Sb", 0.625, 0.875, 0.2018], ["Sb", 0.875, 0.625, 0.2018], ["In", 0.0, 0.25, 0.1615], ["In", 0.25, 0.0, 0.1615], ["In", 0.0, 0.75, 0.1615], ["In", 0.25, 0.5, 0.1615], ["In", 0.5, 0.25, 0.1615], ["In", 0.75, 0.0, 0.1615], ["In", 0.5, 0.75, 0.1615], ["In", 0.75, 0.5, 0.1615], ["Sb", 0.125, 0.125, 0.1211], ["Sb", 0.375, 0.375, 0.1211], ["Sb", 0.125, 0.625, 0.1211], ["Sb", 0.375, 0.875, 0.1211], ["Sb", 0.625, 0.125, 0.1211], ["Sb", 0.875, 0.375, 0.1211], ["Sb", 0.625, 0.625, 0.1211], ["Sb", 0.875, 0.875, 0.1211], ["In", 0.998, 0.003, 0.0806], ["In", 0.245, 0.2569, 0.08], ["In", 0.0012, 0.4976, 0.0811], ["In", 0.2603, 0.7435, 0.0806], ["In", 0.4997, 0.9965, 0.0795], ["In", 0.755, 0.2452, 0.0798], ["In", 0.4963, 0.5, 0.0769], ["In", 0.7441, 0.7547, 0.0826], ["Sb", 0.1221, 0.3791, 0.037], ["Sb", 0.3764, 0.1301, 0.0402], ["Sb", 0.1178, 0.8623, 0.0435], ["Sb", 0.3949, 0.6487, 0.0357], ["Sb", 0.6106, 0.3458, 0.0402], ["Sb", 0.8923, 0.1354, 0.037], ["Sb", 0.6192, 0.861, 0.0383], ["Sb", 0.8553, 0.6127, 0.0465], ["In", 0.9845, 0.2826, 0.9902], ["In", 0.2505, 0.9864, 0.0099], ["In", 0.9913, 0.7281, 0.0093], ["In", 0.2513, 0.5217, 0.0044], ["In", 0.5215, 0.1851, 0.9909], ["In", 0.7668, 0.989, 0.0084], ["In", 0.5681, 0.7217, 0.9823], ["In", 0.7393, 0.4784, 0.0035], ["O", 0.8346, 0.3323, 0.9785], ["Nb", 0.9926, 0.55, 0.9554], ["Nb", 0.833, 0.8017, 0.9554], ["O", 0.2506, 0.3273, 0.5329], ["O", 0.1053, 0.3718, 0.8369], ["O", 0.2601, 0.0134, 0.9575], ["O", 0.5909, 0.7551, 0.6432], ["Nb", 0.519, 0.4035, 0.5147], ["O", 0.6154, 0.6041, 0.6975], ["Nb", 0.0483, 0.9111, 0.7644], ["O", 0.3282, 0.9859, 0.4832], ["O", 0.7457, 0.0208, 0.8225], ["O", 0.476, 0.0594, 0.9526], ["O", 0.1541, 0.4681, 0.7801], ["O", 0.9702, 0.7384, 0.8525], ["Nb", 0.3012, 0.5004, 0.9125], ["O", 0.3463, 0.9409, 0.7162], ["O", 0.6515, 0.3768, 0.9617], ["O", 0.2328, 0.3043, 0.4572], ["O", 0.2626, 0.5412, 0.9536], ["O", 0.6475, 0.0898, 0.9815], ["O", 0.7002, 0.9195, 0.7696], ["O", 0.519, 0.3907, 0.7844], ["O", 0.704, 0.8541, 0.8617], ["O", 0.423, 0.8635, 0.6419], ["O", 0.179, 0.226, 0.888], ["O", 0.8347, 0.529, 0.7051], ["O", 0.1973, 0.1349, 0.4946], ["Nb", 0.6383, 0.4274, 0.8087], ["O", 0.3776, 0.7879, 0.5029], ["O", 0.238, 0.8144, 0.6815], ["O", 0.7281, 0.4529, 0.7733], ["Nb", 0.9129, 0.2139, 0.889], ["O", 0.8793, 0.212, 0.9323], ["O", 0.1029, 0.8242, 0.7328], ["Nb", 0.4973, 0.8046, 0.5251], ["O", 0.1766, 0.7943, 0.8561], ["Nb", 0.2824, 0.4431, 0.559], ["Nb", 0.2875, 0.2487, 0.4942], ["O", 0.1011, 0.6834, 0.5721], ["O", 0.2047, 0.6407, 0.737], ["O", 0.8055, 0.1433, 0.867], ["O", 0.4288, 0.8542, 0.7721], ["O", 0.0226, 0.0999, 0.9004], ["O", 0.5399, 0.0458, 0.4604], ["O", 0.1123, 0.8539, 0.8028], ["O", 0.3997, 0.6891, 0.6822], ["O", 0.3734, 0.8852, 0.9916], ["O", 0.2849, 0.9833, 0.7938], ["O", 0.7077, 0.7057, 0.4405], ["O", 0.9449, 0.7055, 0.9553], ["O", 0.8828, 0.8585, 0.9948], ["Nb", 0.5767, 0.8623, 0.7531], ["O", 0.324, 0.4209, 0.8102], ["O", 0.7711, 0.473, 0.9211], ["Nb", 0.4199, 0.2948, 0.9083], ["O", 0.3692, 0.8546, 0.9138], ["O", 0.0106, 0.3313, 0.8924], ["Nb", 0.2236, 0.9192, 0.8345], ["Nb", 0.1091, 0.5803, 0.5467], ["Nb", 0.8296, 0.5279, 0.7498], ["O", 0.1204, 0.6162, 0.4191], ["O", 0.5044, 0.7422, 0.8606], ["O", 0.563, 0.5293, 0.5065], ["O", 0.1147, 0.0334, 0.7554], ["O", 0.3972, 0.5339, 0.749], ["O", 0.549, 0.5744, 0.4422], ["O", 0.7972, 0.6567, 0.8752], ["Nb", 0.8868, 0.0437, 0.8305], ["O", 0.4112, 0.3494, 0.4873], ["O", 0.3092, 0.4759, 0.6055], ["O", 0.8688, 0.8734, 0.4251], ["O", 0.9155, 0.473, 0.8483], ["O", 0.0832, 0.5999, 0.9874], ["O", 0.5487, 0.3164, 0.8829], ["O", 0.0493, 0.4119, 0.9538], ["O", 0.7211, 0.7266, 0.9639], ["O", 0.3069, 0.7119, 0.4399], ["O", 0.8242, 0.7988, 0.8127], ["Nb", 0.2013, 0.1245, 0.7837], ["O", 0.5262, 0.8277, 0.7078], ["O", 0.0336, 0.0266, 0.454], ["Nb", 0.17, 0.0375, 0.4594], ["O", 0.7506, 0.9406, 0.9559], ["O", 0.7323, 0.4869, 0.4618], ["O", 0.9677, 0.5408, 0.9049], ["O", 0.2021, 0.1077, 0.4231], ["O", 0.1469, 0.2543, 0.771], ["O", 0.3496, 0.8519, 0.8345], ["O", 0.4198, 0.8901, 0.4297], ["Nb", 0.4274, 0.7323, 0.8999], ["Nb", 0.1402, 0.3132, 0.9271], ["O", 0.0548, 0.6654, 0.7873], ["O", 0.4286, 0.4242, 0.5509], ["O", 0.593, 0.555, 0.9845], ["O", 0.6911, 0.7803, 0.7316], ["O", 0.3311, 0.7022, 0.619], ["O", 0.322, 0.1273, 0.7574], ["O", 0.4967, 0.7677, 0.5714], ["Nb", 0.6498, 0.6233, 0.4699], ["Nb", 0.1214, 0.1127, 0.8691], ["O", 0.4461, 0.4795, 0.9302], ["O", 0.2458, 0.2116, 0.8207], ["O", 0.2557, 0.5593, 0.5342], ["O", 0.1358, 0.4618, 0.571], ["O", 0.4104, 0.3659, 0.4147], ["Nb", 0.7637, 0.3286, 0.9378], ["O", 0.9134, 0.8598, 0.749], ["O", 0.5002, 0.6898, 0.934], ["O", 0.4061, 0.1657, 0.5184], ["O", 0.483, 0.5939, 0.6245], ["O", 0.3289, 0.63, 0.8921], ["O", 0.616, 0.9899, 0.8989], ["O", 0.3878, 0.1738, 0.8964], ["Nb", 0.0868, 0.5655, 0.7568], ["O", 0.5248, 0.0046, 0.7498], ["O", 0.7035, 0.4864, 0.85], ["Nb", 0.3812, 0.9479, 0.9518], ["O", 0.5356, 0.9276, 0.8261], ["O", 0.8566, 0.832, 0.9089], ["O", 0.1139, 0.5811, 0.8486], ["O", 0.582, 0.7594, 0.7879], ["O", 0.8178, 0.6601, 0.7626], ["Nb", 0.4624, 0.7734, 0.8158], ["O", 0.4074, 0.4362, 0.998], ["O", 0.6757, 0.3046, 0.8279], ["Nb", 0.427, 0.505, 0.7928], ["Nb", 0.8303, 0.7962, 0.8657], ["Nb", 0.3489, 0.5673, 0.6382], ["O", 0.6814, 0.2186, 0.9195], ["O", 0.5982, 0.1277, 0.8547], ["O", 0.2139, 0.4369, 0.7201], ["Nb", 0.6507, 0.7245, 0.687], ["Nb", 0.5091, 0.4418, 0.9689], ["O", 0.5689, 0.2024, 0.4173], ["O", 0.9949, 0.5716, 0.5174], ["O", 0.388, 0.1764, 0.4577], ["Nb", 0.2974, 0.5352, 0.7122], ["O", 0.0242, 0.74, 0.6698], ["Nb", 0.3841, 0.9922, 0.7557], ["O", 0.8495, 0.3996, 0.5053], ["O", 0.0974, 0.2222, 0.9574], ["O", 0.2127, 0.9961, 0.8741], ["Nb", 0.881, 0.5347, 0.4903], ["Nb", 0.4729, 0.741, 0.6169], ["O", 0.351, 0.3979, 0.8818], ["Nb", 0.4459, 0.0529, 0.4938], ["Nb", 0.7979, 0.81, 0.7692], ["Nb", 0.4791, 0.2806, 0.443], ["O", 0.9569, 0.4866, 0.7624], ["O", 0.8789, 0.5226, 0.9768], ["O", 0.946, 1.0, 0.7918], ["O", 0.987, 0.1567, 0.8447], ["O", 0.3729, 0.4834, 0.6749], ["O", 0.1978, 0.8928, 0.4495], ["O", 0.768, 0.2625, 0.4518], ["O", 0.5828, 0.3584, 0.464], ["O", 0.5466, 0.5404, 0.8182], ["O", 0.9109, 0.9368, 0.8565], ["Nb", 0.3847, 0.8262, 0.684], ["O", 0.509, 0.945, 0.5223], ["O", 0.2768, 0.3387, 0.936], ["Nb", 0.3282, 0.835, 0.4577], ["O", 0.6431, 0.3308, 0.5213], ["O", 0.5885, 0.7373, 0.4994], ["O", 0.547, 0.8769, 0.9552], ["O", 0.2187, 0.6106, 0.675], ["Nb", 0.1381, 0.722, 0.6959], ["O", 0.1607, 0.4595, 0.9007], ["O", 0.1352, 0.0495, 0.8223], ["Nb", 0.0428, 0.4684, 0.8703], ["Nb", 0.1989, 0.3442, 0.8057], ["Nb", 0.8071, 0.5125, 0.8785], ["O", 0.4799, 0.2897, 0.9532], ["Nb", 0.0863, 0.7118, 0.8325], ["Nb", 0.6339, 0.9833, 0.8505], ["Nb", 0.9152, 0.6324, 0.677], ["Nb", 0.7289, 0.3577, 0.4816], ["O", 0.9304, 0.5619, 0.6424], ["O", 0.7796, 0.6281, 0.4996], ["O", 0.9336, 0.5294, 0.4494], ["O", 0.0253, 0.6085, 0.7138], ["O", 0.8026, 0.3268, 0.8852], ["O", 0.3938, 0.6538, 0.8056], ["Nb", 0.6634, 0.24, 0.8721], ["O", 0.7909, 0.7118, 0.6743], ["Nb", 0.6182, 0.9929, 0.9449]]}, "definitions": "The barrier for holes is the channel's valence edge less the insulator's, and that for electrons is the insulator's conduction edge less the channel's. By our own rule, the glass's valence edge passes over one filled level for every 20 anions, which in oxides usually puts it 0.2 to 0.7 eV under the highest, and with nitrogen can put it further. Its conduction edge passes over up to as many empty levels that are spread over fewer than ten atoms.", "notes_on_the_results": {"caveats": ["The channel has next to no gap in this calculation, and any that the real one has would lower the barrier for electrons."]}, "run_times": ["r²SCAN and HSE06 on the channel's crystal in our DFT code (8 atoms): 59 s on 16 vCPUs (AMD EPYC).", "melt, quench and vibrations of the glass with PET-MAD, 6 runs (98 atoms): 1,696 to 1,790 s each on 4 vCPUs (Intel Xeon).", "r²SCAN relaxation of the glass in our DFT code, 6 runs (98 atoms): 217 to 749 s each on 16 vCPUs (AMD EPYC, Intel Xeon).", "levels of the glass in our DFT code, once with HSE06 and twice with dielectric-dependent PBE0, 6 runs (98 atoms): 242 to 459 s each on 16 vCPUs (AMD EPYC).", "melt and quench of the insulator on the channel with PET-MAD, 10 runs (275 atoms): 759 to 1,732 s each on 16 vCPUs (AMD EPYC, Intel Xeon).", "r²SCAN relaxation of the stack in our DFT code, 10 runs (275 atoms): 591 to 1,367 s each on 16 vCPUs (AMD EPYC, Intel Xeon)."]}